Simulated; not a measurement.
{"formula": "Rb2KAgF6", "space_group": "I4/m", "property": "Bader charges", "method": {"name": "r²SCAN, with Bader's analysis of the density", "program": "our DFT code", "known_error": "In our tests on over 100 crystals, our DFT code's and VASP's mean charges of an element differed by 0.01 e in the median, and by about 0.3 e at most, in perchlorates, where our DFT code's match a calculation with all the electrons."}, "notes": ["A Bader charge is not an oxidation state: in a salt it's usually smaller, and in an alloy it also counts how the atoms share the space.", "Our own script averages the atoms' charges, and gives any maximum of the density on a bond between two like atoms of a non-metal or metalloid to those atoms.", "The remaining notes are on the crystal's structure and ground state.", "r²SCAN can choose the wrong magnetic order, or give one to a crystal that really has none."], "caution": "The crystal's structure or ground state is in some doubt; see the notes after the results.", "values": {"mean_charges_e": {"Rb": 0.92, "K": 0.89, "Ag": 1.57, "F": -0.72}, "mean_basin_volumes_Å3": {"Rb": 27.1, "K": 17.9, "Ag": 12.3, "F": 16.6}}, "structure": {"cell": {"a": 6.327, "c": 9.206}, "sites": [["Rb", "4d", 0, 0.5, 0.25], ["K", "2a", 0, 0, 0], ["Ag", "2b", 0, 0, 0.5], ["F", "4e", 0, 0, 0.274], ["F", "8h", 0.2171, 0.3347, 0]], "relaxed_in": "r²SCAN", "starting_structure": "a calculated one, made by putting other elements into a structure from the Materials Project or the Crystallography Open Database and relaxing it with the learned potential PET-OMat"}, "ground_state": {"method": "r²SCAN", "program": "our DFT code", "energy_above_hull_meV_per_atom": 0, "magnetic_order": "antiferromagnetic"}, "notes_on_the_results": {"notes": ["The remaining notes are on the crystal's structure and ground state.", "Without a U, the gap in r²SCAN of a compound with moments on an open d shell can be several times too narrow."]}, "run_times": {"this_property": ["Our DFT code, r²SCAN single point with Bader charges (20 atoms, 108 k-points, spin-polarised): 86 s on 16 vCPUs (Intel Xeon)."]}}